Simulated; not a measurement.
{"formula": "Sc5HfC4", "space_group": "C2/m", "property": "relaxed structure and formation energy", "method": {"name": "r²SCAN", "program": "dft", "known_error": "On alloys and other crystals with few anions or none in our tests, it missed measured formation enthalpies by 0.05 eV per atom and volumes by 1.5% on average. Its competing phases and elements may have used any of our builds. Put on one zero, their energies agreed within 0.13 meV per atom in nine of ten, but about one magnetic run in fifty ended in another state."}, "notes": ["A learned potential took the relaxation's first steps, and DFT finished it. No distortion of lower symmetry was looked for, except any that an order of spins or orbitals brings, so the crystal may be unstable against one.", "The values with spin–orbit coupling rest on a further run, with no atom moved and the spins started along c. All the others leave it out.", "The hull is built from a list of measured and predicted phases of these elements, in the same method. Most of those were relaxed by a learned potential and then loosely by DFT, which in a few left the potential's cell as it was.", "In our tests the cohesive energies of 22 transition metals missed by 0.4 eV per atom on average, and a compound carries its elements' errors in proportion.", "The states at the Fermi level are averaged over about 0.1 eV.", "A label such as Sc1 counts that element's sites, in the structure's order.", "The formation energy is relative to hcp Sc (ferromagnetic in r²SCAN, unlike the real metal; the moments lower that metal by about 40 meV per Sc atom), hcp Hf and graphite.", "Our list of phases has no other structure of this formula, so none was compared.", "r²SCAN can give a metal moments that are too large, or that the real one lacks, and can choose the wrong order."], "caution": "Some of these results are doubtful; see the notes after them.", "structure": {"cell": {"a": 14.425, "b": 3.318, "c": 6.661, "beta": 102.85}, "sites": [["Sc", "2a", 0, 0, 0], ["Sc", "4i", 0.3327, 0, 0.6442], ["Sc", "4i", 0.3413, 0, 0.1918], ["Hf", "2c", 0, 0, 0.5], ["C", "4i", 0.1667, 0, 0.587], ["C", "4i", 0.4993, 0, 0.752]], "relaxed_in": "r²SCAN", "before_relaxation": {"source": "a calculated one from the Alexandria database", "space_group": "C2/m", "cell": {"a": 14.454, "b": 3.321, "c": 6.664, "beta": 102.91}, "sites": [["Sc", "2a", 0, 0, 0], ["Sc", "4i", 0.3327, 0, 0.6446], ["Sc", "4i", 0.341, 0, 0.1902], ["Hf", "2c", 0, 0, 0.5], ["C", "4i", 0.1669, 0, 0.5883], ["C", "4i", 0.4992, 0, 0.7523]]}}, "values": {"formation_energy_eV_per_atom": -0.682, "energy_above_hull_meV_per_atom": 20, "cohesive_energy_eV_per_atom": 6.38, "band_gap_eV": 0.0, "states_at_fermi_level_per_eV_per_atom": 0.19, "unenhanced_sommerfeld_coefficient_mJ_per_K2_per_mol_of_atoms": 0.45, "density_g_per_cm3": 4.82, "volume_Å3_per_atom": 15.54, "magnetic_order": "ferromagnetic", "kind_of_order_is_decided_in_this_method": false, "net_moment_μB_per_formula_unit": 1.08, "formation_energy_with_spin_orbit_eV_per_atom": -0.682, "band_gap_with_spin_orbit_eV": 0.0, "states_at_fermi_level_with_spin_orbit_per_eV_per_atom": 0.19, "dimensions_of_bonding": 3, "is_polar": false, "nearest_neighbours_Å": {"Sc–C": 2.24, "Hf–C": 2.35}, "neighbours": {"Sc1": "4 C at 2.34 Å, 10 Sc (4 at 3.31, 2 at 3.32 and 4 at 3.41 Å) and 2 Hf at 3.33 Å", "Sc2": "4 C (2 at 2.27, 1 at 2.34 and 1 at 2.35 Å), 10 Sc at 3.04 to 3.62 Å and 2 Hf at 3.25 Å", "Sc3": "3 C (2 at 2.24 and 1 at 2.25 Å), 10 Sc at 3.04 to 3.64 Å and 2 Hf at 3.18 Å", "Hf": "6 C (2 at 2.35 and 4 at 2.36 Å), 10 Sc (4 at 3.18, 4 at 3.25 and 2 at 3.33 Å) and 2 Hf at 3.32 Å [HfC₆ octahedron]", "C1": "5 Sc (2 at 2.24, 2 at 2.27 and 1 at 2.34 Å) and 1 Hf at 2.35 Å", "C2": "4 Sc (1 at 2.25, 2 at 2.34 and 1 at 2.35 Å) and 2 Hf at 2.36 Å"}, "lowest_mixture_of_other_formulas": [{"formula": "Sc2C", "space_group": "R-3m", "share_of_atoms": 0.45, "formation_energy_eV_per_atom": -0.579, "structure_is_by_analogy": true}, {"formula": "Sc4C3", "space_group": "I-43d", "share_of_atoms": 0.35, "formation_energy_eV_per_atom": -0.641, "structure_is_from": "the Materials Project"}, {"formula": "HfC", "space_group": "Fm-3m", "share_of_atoms": 0.2, "formation_energy_eV_per_atom": -1.086, "structure_is_from": "the Materials Project"}], "energy_above_that_mixture_meV_per_atom": 20}, "notes_on_the_results": {"notes": ["A rougher run with slight opposed spins ended close enough in energy to parallel spins that those may not be the lowest, so the kind of order isn't decided.", "Through its 4 C, Sc1 shares edges with 2 Sc and 2 Hf, and corners with 8 Sc (Sc–C–Sc 92 to 93°) and 4 Hf. Through its 4 C, Sc2 shares edges with 3 Sc and 2 Hf, and corners with 9 Sc (Sc–C–Sc 93 to 177°) and 1 Hf. Through its 3 C, Sc3 shares edges with 1 Sc and 2 Hf, and corners with 9 Sc (Sc–C–Sc 92 to 177°). Through its 6 C, Hf shares edges with 10 Sc and 2 Hf, and corners with 6 Sc.", "The relaxed crystal is itself among the listed phases, one from Alexandria.", "Its electrons could fill whole bands, but these overlap the next by at least 0.70 eV."]}, "run_times": {"relaxation_and_ground_state": ["The learned potential PET-MAD, first guess at the structure, which DFT may not use (10 atoms): 9 s on 4 vCPUs (AMD EPYC).", "r²SCAN single point, 2 runs (10 atoms): 12 s (240 k-points, light settings) and 20 s (80 k-points, spin-polarised) on 4 vCPUs (AMD EPYC).", "r²SCAN single point, 10 runs: from 9 s (10 atoms, 270 k-points, spin-polarised, light settings) to 36 s (20 atoms, 144 k-points, spin-polarised, light settings) on 16 vCPUs (AMD EPYC), summing to 3.5 min.", "r²SCAN relaxation, 2 runs (10 atoms, 288 k-points): 11 s (4 steps) and 28 s (spin-polarised, 5 steps) on 16 vCPUs (AMD EPYC).", "r²SCAN single point with band energies, 3 runs (10 atoms, 648 k-points, spin-polarised): from 22 s (bands at 12 k-points) to 33 s (bands at 404 k-points) on 16 vCPUs (AMD EPYC), summing to 79 s.", "r²SCAN single point with density of states (10 atoms, 135 k-points, 1,080-point k-mesh for the density of states, spin-polarised): 18 s on 16 vCPUs (AMD EPYC).", "r²SCAN+SOC single point with density of states (10 atoms, 135 k-points, 1,080-point k-mesh for the density of states): 47 s on 16 vCPUs (AMD EPYC).", "Together these used 1.8 vCPU-hours."]}}